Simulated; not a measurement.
{"formula": "Zr2AuIn", "space_group": "P4/mmm", "property": "Mössbauer parameters", "of": {"nucleus": "197Au"}, "method": {"name": "r²SCAN", "program": "dft", "known_error": "Those of linear gold(I) were 11 to 38% too small, and those of square-planar gold(III) up to 1.9 mm/s off, most of all where the measured one is near zero."}, "notes": ["Spin–orbit coupling is left out, which can move the gradients at and beside Au and In. In our tests it moved some heavy elements' by next to nothing, and Bi's in Bi₂Se₃ by over half.", "The line was fitted to shifts from −1.47 to +2.45 mm/s, so one outside that range may be further off."], "values": {"sites": {"Au": {"isomer_shift_mm_per_s": null, "quadrupole_splitting_mm_per_s": -1.9, "Vzz_1e21_V_per_m2": -18.0, "asymmetry": 0, "Vzz_axis": "along c"}}}, "structure": {"cell": {"a": 3.138, "c": 8.406}, "sites": [["Zr", "2g", 0, 0, 0.2357], ["Au", "1c", 0.5, 0.5, 0], ["In", "1d", 0.5, 0.5, 0.5]], "relaxed_in": "r²SCAN", "starting_structure": "a calculated one from the Alexandria database"}, "ground_state": {"method": "r²SCAN", "program": "dft", "energy_above_hull_meV_per_atom": 23, "magnetic_order": "none"}, "notes_on_the_results": {"notes": ["The parameters are for atoms at rest. Velocities are for the γ ray of 77.3 keV. The splitting has the sign of eQVzz, for the ground level's tabulated quadrupole moment Q of +547 mb (Stone, IAEA, INDC(NDS)-0833, 2021).", "At Au the isomer shift comes out as +5.04 mm/s.", "By Löwdin's projections in the DFT code, Au's d orbitals hold 9.54 electrons, and dxy + dx²−y² − (dxz + dyz)/2 − dz² is +0.05, with z along the axis of Vzz. These counts move charge from anions to cations, so they compare only between sites with like neighbours, and to about 0.03 electron. A positive imbalance makes Vzz more positive, but uneven p orbitals, which aren't counted, often outweigh it.", "The isomer shift is against a source in Pt, from the density at the nucleus by a straight line that is fitted to the measured shifts of 12 sites. It misses those by nearly a fifth of their range, so the shift isn't given as a value."]}, "run_times": {"this_property": ["r²SCAN single point with electric field gradients (4 atoms, 11,664 k-points): 42 s on 4 vCPUs (Intel Xeon).", "r²SCAN single point with electric field gradients on a coarser k-mesh as a check (4 atoms, 4,732 k-points): 43 s on 4 vCPUs (Intel Xeon).", "r²SCAN single point (4 atoms, 2,560 k-points): 22 s on 4 vCPUs (AMD EPYC).", "Together these used 7.1 vCPU-minutes."]}}